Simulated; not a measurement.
{"step": "Si–H + H₂O → Si–OH + H₂", "site": "a dangling bond on Si, backed by two O and one Si", "place": "1.4 Å into the amorphous SiO₂ from interface 1, Si(111) under SiO₂", "stack": "SiO₂ on Si(111)", "series": ["a molecule that takes the H off one passivated site (at H147, a dangling bond on Si, backed by two O and one Si) in a stack of SiO₂ on Si(111), by the molecule"], "model": "The clean cell has 273 atoms and is 11.5 × 13.3 Å in the plane. It repeats 18 Å of Si and 12 Å of amorphous SiO₂, with no vacuum. In the plane the Si has r²SCAN's lattice constant (a = 5.444 Å). The film is one small, fully bonded network of about 2.3 g/cm³, which stands in for the glass. The channel's atoms with one, two and three bonds to O number 10, 1 and 0 at interface 1, and 10, 0 and 0 at interface 2. The cell is one of 48 networks that were annealed by switching bonds under a model of springs, with six H atoms on chosen sorts of site. The learned potential PET-MAD relaxed the lowest, and r²SCAN chose among eight for a low energy, a clean gap, a small field in the channel and a usual density. The cell was aged until 47 anneals and pushes with PET-MAD proposed nothing that r²SCAN put 0.01 eV lower. r²SCAN then relaxed its atoms and its period. A real interface has many local structures, and this is only one.", "method": "Plane-wave PAW DFT in our DFT code, with waves that fade out about a cutoff of 510 eV and end at 561, the one k-point (¼, ¼, ¼) and 0.01 eV of Gaussian smearing. A model of springs sketched routes for this step, with its possible partners and the sides from which they meet. A learned potential followed those, and proposed 2 routes. The meta-GGA r²SCAN took a single point at each one's top, and relaxed the ends of each, with all atoms free in a fixed lattice. It ran a climbing-image nudged elastic band of five inner images on 2 of them, and the one with about the lowest top is given, with a preference for the named bonds and for low ends. The screened hybrid HSE06 then relaxed that route's ends and band again. The values in the double range-separated hybrid HISS are single points on HSE06's structures. The values in r²SCAN+rVV10 and the GGA RPBE are single points on r²SCAN's structures. The periodic images of each stage's fitted dipole are removed by this study's own model of layered dielectrics. Every functional's start, top and end were solved with a search for lower electronic states. This is one step at one site of one model, and another mechanism can be lower. The energies have no vibrations, tunnelling or temperature.", "known_errors": "Against 10 measured activation energies of H₂'s reaction with dangling bonds and of the H's loss, with zero-point terms, HSE06 was 0.35 eV off on average (16% of their size). That missed our marks, but beat predicting no change between like cases. The others' mean misses were: HISS 0.36 eV (17%), r²SCAN 0.39 eV (18%). At the Si and Ge of a channel, its barriers counted from H₂ in the gas were on average 0.33 eV too low (21%), and its energies to free an H atom 0.48 eV too high (18%). Some of the measured barriers count from H₂ dissolved in the oxide, which could move that first error by 0.1 eV (6%) either way. Those are all in Si, SiGe, SiC or SiO₂, and no other material's, passivant's or step's energy was checked. In 162 cases drawn at random, a wider search from another seed found a top over 0.1 eV lower in r²SCAN for 11, by up to 1.05 eV (65% of its barrier). In 124 cases, VASP's r²SCAN barrier on the same structures differed by 0.01 eV on average (0.9%).", "conventions": "The reaction energy is the end's less the start's. Each is this route's own local minimum, with the reactants or the products side by side, and their lowest form can lie well under it. Atoms keep their numbers in the clean stack, but for added ones and the site's own H, which follow those, and z runs across the layers. Each near atom is given in one periodic image, so a bond may cross the cell's edge. An IAO charge is an atom's charge in our DFT code's intrinsic atomic orbitals.", "bonds_in_HSE06": {"broken": ["Si146–H274", "O275–H277"], "formed": ["Si146–O275", "H274–H277"]}, "barrier_eV": {"HSE06": 1.63, "HISS": 1.77, "r²SCAN": 1.58, "r²SCAN+rVV10": 1.57, "RPBE": 1.58}, "reverse_barrier_eV": {"HSE06": 2.09, "HISS": 2.29, "r²SCAN": 2.15, "r²SCAN+rVV10": 2.14, "RPBE": 1.95}, "reaction_energy_eV": {"HSE06": -0.46, "HISS": -0.53, "r²SCAN": -0.57, "r²SCAN+rVV10": -0.57, "RPBE": -0.37}, "eV over the neutral passivated site alone and H₂O in the gas": {"start": {"HSE06": 0.05, "HISS": 0.01, "r²SCAN": -0.14, "r²SCAN+rVV10": -0.35, "RPBE": 0.43}, "top": {"HSE06": 1.68, "HISS": 1.78, "r²SCAN": 1.44, "r²SCAN+rVV10": 1.23, "RPBE": 2.01}, "end": {"HSE06": -0.41, "HISS": -0.52, "r²SCAN": -0.71, "r²SCAN+rVV10": -0.92, "RPBE": 0.06}}, "agreement_of_the_functionals": {"spread_of_the_barrier": "0.20 eV, or 12% of HSE06's barrier", "all_give_the_reaction_energy_one_sign": true}, "paths": {"HSE06": {"distance_along_it_angstrom": [0.0, 2.04, 4.18, 6.16, 8.3, 8.77, 9.91], "uncorrected_energy_eV": [0.0, 0.46, 1.63, -0.07, -0.4, -0.43, -0.46], "lengths_angstrom": {"Si146–H274": [1.47, 1.46, 1.79, 2.96, 3.35, 3.28, 3.29], "Si146–O275": [3.57, 2.74, 1.8, 1.64, 1.64, 1.64, 1.63], "H274–H277": [2.36, 2.06, 1.13, 0.74, 0.73, 0.73, 0.74], "O275–H277": [0.96, 0.96, 1.11, 2.05, 2.05, 2.13, 2.48]}}, "r²SCAN": {"distance_along_it_angstrom": [0.0, 0.05, 3.45, 4.91, 6.88, 8.54, 8.63], "uncorrected_energy_eV": [0.0, 0.0, 1.58, -0.05, -0.38, -0.58, -0.58], "lengths_angstrom": {"Si146–H274": [1.47, 1.47, 1.76, 2.66, 3.25, 3.29, 3.29], "Si146–O275": [3.56, 3.55, 1.82, 1.64, 1.64, 1.64, 1.64], "H274–H277": [2.36, 2.35, 1.13, 0.74, 0.73, 0.74, 0.74], "O275–H277": [0.96, 0.96, 1.12, 1.95, 2.04, 2.48, 2.48]}}}, "hydrogen's_vibrations_in_r²SCAN": {"moving_atoms_with_all_others_held": ["H274", "H277"], "harmonic_modes_per_cm": {"start": [380, 743, 821, 1048, 2279, 3704], "top": ["1121i", 662, 1037, 1207, 1665, 2026], "end": [287, 335, 442, 465, 688, 4482]}, "zero_point_energy_to_add_eV": {"barrier": {"H": -0.147, "D": -0.104}, "reverse_barrier": {"H": -0.006, "D": -0.004}, "reaction_energy": {"H": -0.141, "D": -0.1}}}, "rates": {"about": "Estimates as (kT/h) exp(−barrier/kT), with any zero-point term above, and with no entropy or tunnelling. They are for atoms that already lie as at that end, so the supply of a reactant isn't in them. A barrier under 0.15 eV has none, nor has a path with no top between its ends, or an end that is held or that lies over a dip. The isotope ratio is from the harmonic partition functions of the modes above. An error of 0.1 eV is a factor of 18 at 125 °C, and of 6 at 400 °C.", "forward at 125 °C": {"log10_per_second": {"HSE06": -5.9, "HISS": -7.6, "r²SCAN": -5.2, "r²SCAN+rVV10": -5.1, "RPBE": -5.2}, "spread_in_decades": 2.5, "rate_over_that_with_D_for_every_moving_H": 4.3}, "forward at 400 °C": {"log10_per_second": {"HSE06": 2.0, "HISS": 1.0, "r²SCAN": 2.4, "r²SCAN+rVV10": 2.5, "RPBE": 2.4}, "spread_in_decades": 1.5, "rate_over_that_with_D_for_every_moving_H": 2.6}, "reverse at 125 °C": {"log10_per_second": {"HSE06": -13.5, "HISS": -16.0, "r²SCAN": -14.2, "r²SCAN+rVV10": -14.1, "RPBE": -11.7}, "spread_in_decades": 4.3, "rate_over_that_with_D_for_every_moving_H": 2.0}, "reverse at 400 °C": {"log10_per_second": {"HSE06": -2.5, "HISS": -4.0, "r²SCAN": -2.9, "r²SCAN+rVV10": -2.8, "RPBE": -1.4}, "spread_in_decades": 2.6, "rate_over_that_with_D_for_every_moving_H": 2.0}}, "electrons_in_HSE06": {"gap of Si, eV": 1.13, "start": {"iao_charges": {"H274": -0.14, "O275": -0.79, "H276": 0.38, "H277": 0.39, "Si146": 1.17}}, "top": {"iao_charges": {"H274": -0.3, "O275": -0.71, "H276": 0.41, "H277": 0.34, "Si146": 1.35}}, "end": {"iao_charges": {"H274": 0.01, "O275": -0.85, "H276": 0.41, "H277": -0.01, "Si146": 1.47}}}, "ends_in_HSE06": {"start": [{"atom": "H274", "bonds_angstrom": {"Si146": 1.466}}, {"atom": "O275", "bonds_angstrom": {"H277": 0.959, "H276": 0.965}, "bond_angles_degrees": [107.2]}, {"atom": "H276", "bonds_angstrom": {"O275": 0.965}}, {"atom": "H277", "bonds_angstrom": {"O275": 0.959}}, {"atom": "Si146", "bonds_angstrom": {"H274": 1.466, "O256": 1.646, "O199": 1.658, "Si135": 2.349}, "bond_angles_degrees": [104.4, 106.4, 107.6, 110.2, 112.7, 115.6]}], "end": [{"atom": "H274", "bonds_angstrom": {"H277": 0.739}}, {"atom": "O275", "bonds_angstrom": {"H276": 0.959, "Si146": 1.634}, "bond_angles_degrees": [118.5]}, {"atom": "H276", "bonds_angstrom": {"O275": 0.959}}, {"atom": "H277", "bonds_angstrom": {"H274": 0.739}}, {"atom": "Si146", "bonds_angstrom": {"O275": 1.634, "O256": 1.641, "O199": 1.644, "Si135": 2.306}, "bond_angles_degrees": [96.9, 106.9, 109.1, 111.3, 115.3, 116.7]}]}, "near_atoms_in_HSE06_angstrom": {"start": {"H277": [1.25, -1.0, 0.2], "O275": [1.69, -0.23, -0.17], "H274": [-0.35, 0.71, 0.52], "H276": [2.44, -0.03, 0.4], "Si146": [-1.31, 1.7, 0.03], "O244": [0.09, -2.26, -0.82], "O199": [-2.81, 1.18, 0.51], "Si134": [0.4, -1.75, -2.39], "O256": [-0.85, 3.17, 0.6], "Si135": [-1.43, 1.75, -2.32], "Si178": [-3.43, -0.32, 0.69], "O235": [2.79, 2.3, -0.61], "O220": [-2.73, -0.96, 1.99], "Si181": [-0.22, -3.62, 0.02], "O265": [1.32, -2.22, 2.58], "O152": [0.04, 1.77, 3.1], "O243": [-1.28, -3.31, 1.19], "Si123": [2.34, -0.45, -2.86], "Si143": [2.45, 1.87, -2.19], "O239": [3.96, 0.22, 1.2], "O259": [-0.97, -1.8, 3.73], "O250": [2.58, 1.29, 3.28], "H153": [-0.71, 2.22, 3.48], "Si174": [0.2, 4.42, 0.63], "Si171": [0.6, -1.79, 3.97], "O229": [1.13, -4.11, 0.74], "Si162": [1.17, 1.2, 4.1], "Si157": [-2.5, -1.8, 3.33], "O224": [1.03, -0.35, 4.49], "Si179": [3.83, 0.37, 2.82], "O273": [4.72, -1.29, -0.73], "Si186": [5.2, -0.01, 0.15]}, "top, those over 0.1 Å from the start": {"H277": [0.0, 0.0, 0.0], "O275": [0.39, 0.87, 0.58], "H274": [-0.99, -0.18, -0.51], "H276": [1.25, 1.3, 0.4], "Si146": [-1.16, 1.54, -0.05], "O244": [0.27, -2.3, -0.79], "O199": [-2.61, 1.11, 0.63], "O256": [-0.81, 3.08, 0.51], "O235": [2.69, 2.23, -0.58], "O220": [-2.82, -1.06, 2.01], "O152": [0.0, 1.84, 3.2], "H153": [-0.69, 2.35, 3.64], "O229": [1.16, -4.19, 0.8]}, "end, those over 0.1 Å from the start": {"H277": [-0.38, -0.27, 1.96], "O275": [0.19, 0.88, -0.16], "H274": [-0.05, -0.8, 1.57], "H276": [0.72, 0.84, 0.64], "Si146": [-1.18, 1.77, -0.15], "O199": [-2.48, 1.05, 0.55], "Si135": [-1.49, 1.82, -2.44], "O220": [-2.81, -1.03, 2.04], "O259": [-1.0, -1.92, 3.8]}}, "other_routes_in_r²SCAN": ["Its top lies 0.16 eV under the given one's, and in it Si146–O275 doesn't change as named."], "run_times": ["r²SCAN relaxation in our DFT code (273 atoms): 68 s on 16 vCPUs (AMD EPYC).", "r²SCAN single point with a search for lower states in our DFT code, 4 runs (273 to 276 atoms): 154 to 366 s each on 16 vCPUs (AMD EPYC, Intel Xeon).", "sketches of the reaction's routes from a model of springs: 4 s on 2 vCPUs (AMD EPYC).", "searches for saddles and their ends with a learned potential, and not DFT (276 atoms): 44 s on one shared H100.", "r²SCAN single point in our DFT code, 2 runs (276 atoms): 46 to 72 s each on 16 vCPUs (AMD EPYC, AMD EPYC 9755).", "r²SCAN relaxation of a reaction's end in our DFT code, 4 runs (276 atoms): 130 to 273 s each on 16 vCPUs (AMD EPYC, Intel Xeon).", "r²SCAN elastic band in our DFT code, 2 runs (276 atoms): 2,667 to 3,058 s each on 16 vCPUs (AMD EPYC 9755, Intel Xeon 6975P-C).", "HSE06 relaxation in our DFT code (273 atoms): 340 s on 16 vCPUs (AMD EPYC).", "HSE06 single point with a search for lower states in our DFT code (273 atoms): 35 s on one H200.", "HSE06 relaxation of a reaction's end in our DFT code, 2 runs (276 atoms): 480 to 717 s each on 16 vCPUs (Intel Xeon).", "HSE06 elastic band in our DFT code (276 atoms): 3,419 s on 32 vCPUs (AMD EPYC).", "HSE06 single point with a search for lower states in our DFT code, 3 runs (276 atoms): 36 s each on one H100.", "HISS single point with a search for lower states in our DFT code, 3 runs (276 atoms): 51 s each on one H100.", "HISS single point with a search for lower states in our DFT code (273 atoms): 85 s on one H200.", "RPBE single point with a search for lower states in our DFT code, 4 runs (273 to 276 atoms): 81 to 181 s each on 16 vCPUs (AMD EPYC, Intel Xeon).", "r²SCAN+rVV10 single point with a search for lower states in our DFT code, 4 runs (273 to 276 atoms): 124 to 139 s each on 16 vCPUs (AMD EPYC).", "r²SCAN displacements of hydrogen in our DFT code, 3 runs (276 atoms): 363 to 416 s each on 16 vCPUs (AMD EPYC)."]}